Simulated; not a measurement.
{"formula": "GaSb", "space_group": "F-43m", "property": "a first look at the mean thermal expansion and, from orthorhombic up, each axis's", "method": {"name": "quasi-harmonic phonons in a learned potential, starting from the crystal as relaxed in r²SCAN+rVV10", "program": "the learned potential PET-OMAD", "settings": {"potential": "PET-OMAD"}, "run_in": "PET-OMAD", "by_quantity": ["bulk modulus: PET-OMAD, Reuss's bound at 300 K, on a structure that the potential relaxed and DFT didn't", "Grüneisen parameter, linear thermal expansion: PET-OMAD, quasi-harmonic to first order, on a structure that the potential relaxed and DFT didn't, at 300 K", "heat capacity: PET-OMAD, quasi-harmonic to first order, at constant pressure, on a structure that the potential relaxed and DFT didn't, at 300 K", "mean linear thermal expansion: PET-OMAD, quasi-harmonic to first order, on a structure that the potential relaxed and DFT didn't"], "in_general": "The potential, not DFT, relaxes the crystal, whose phonons are calculated with it pulled and pushed. Grüneisen's relation gives the expansion, at the volume of 0 K. A potential's phonons can change erratically with strain. Which axis expands most is often wrong. The potential gives the forces and stresses. Our own scripts relax the crystal and take its compliance and force constants by finite differences, phonopy interpolates those, and the scripts sum over the modes.", "caveats": ["This first-order formula was chosen here over the full quasi-harmonic one because it matched measured expansions better, and this crystal may have been among those compared."]}, "values": {"mean_linear_thermal_expansion_at_300_K_by_a_learned_potential_in_10⁻⁶/K": 6.2, "mean_linear_thermal_expansion_from_300_to_1000_K_by_a_learned_potential_in_10⁻⁶/K": 6.6, "mean_Grüneisen_parameter_at_300_K_by_a_learned_potential": 0.64, "thermal_pressure_coefficient_at_300_K_by_a_learned_potential_in_MPa/K": 0.88, "Reuss_bulk_modulus_at_300_K_by_a_learned_potential_in_GPa": "46.8 (and 48.1 at 0 K without vibrations)", "heat_capacity_at_constant_pressure_at_300_K_by_a_learned_potential_in_J/(K·mol_of_atoms)": 23.9, "thermal_expansion_along_a_at_300_K_by_a_learned_potential_in_10⁻⁶/K": 6.2, "thermal_expansion_along_b_at_300_K_by_a_learned_potential_in_10⁻⁶/K": 6.2, "thermal_expansion_along_c_at_300_K_by_a_learned_potential_in_10⁻⁶/K": 6.2}, "structure": {"cell": {"a": 6.104}, "sites": [["Ga", "4a", 0, 0, 0], ["Sb", "4c", 0.25, 0.25, 0.25]], "relaxed_in": "r²SCAN+rVV10", "starting_structure": "a calculated one from the Materials Project"}, "notes_on_the_results": {"notes": ["Thermal expansion, quasi-harmonic to first order, in the learned potential PET-OMAD, which learned PBEsol. The potential itself relaxed the crystal, to 28.50 Å³ per atom, and every value here is for that structure, which DFT didn't relax. The phonons are on a dense mesh, with the crystal pulled and pushed a little. It leaves out electrons, spins, defects, melting and other changes of phase, and any anharmonicity beyond the modes' shift with strain.", "At 300 K the mean linear coefficient is 6.2 × 10⁻⁶/K. The mean coefficient is 2.8 at 100 K, 5.5 at 200 K, 6.5 at 400 K, 6.6 at 500 K, 6.7 at 700 K, 6.8 at 1000 K and 6.8 at 1300 K, and averages 6.6 from 300 to 1000 K. The modes and the stiffness are kept as at 0 K, so a real crystal's coefficient usually rises further when hot.", "At 300 K the coefficient is the mean Grüneisen parameter, 0.64, times the heat capacity, 1.38 J/(K cm³), over three times the bulk modulus, 47.4 GPa by Reuss's bound, all at the volume that zero-point motion gives at 0 K. The first two multiply to the thermal pressure coefficient, by which the pressure rises at fixed volume: 0.88 MPa/K.", "The lowest third of the modes, at 55 cm⁻¹ on average and with 59% of their kinetic energy on Sb, have a Grüneisen parameter of −0.79, and add −2.7 × 10⁻⁶/K to the mean coefficient. For the middle third (157 cm⁻¹, 51% on Sb) those are 1.25 and 4.0, and for the highest (207 cm⁻¹, 60% on Ga) 1.54 and 4.8.", "Modes with a negative Grüneisen parameter, which stiffen as the crystal swells, take 2.8 × 10⁻⁶/K from the mean coefficient, which is 31% of what the rest adds. They lie at 52 cm⁻¹ on average, with 59% of their kinetic energy on Sb.", "Zero-point motion changes the static crystal's volume by +0.35%, and warming to 300 K by a further +0.32%. That takes the bulk modulus from the static crystal's 48.1 GPa to 46.8. The heat capacity at 300 K is 23.8 J/(K·mol of atoms) at constant volume, and 23.9 at constant pressure."]}, "run_times": {"this_calculation": ["The learned potential PET-OMAD, relaxation (2 atoms): 7 s on 4 vCPUs (AMD EPYC).", "The learned potential PET-OMAD, relaxation, and quasi-harmonic phonons in supercells (2-atom unit cell): 25 s on 4 vCPUs (AMD EPYC).", "Together these used 2.1 vCPU-minutes."]}}